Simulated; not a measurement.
{"formula": "Ni2Ge3O8", "space_group": "C2/m", "property": "surface energy and band edges", "of": {"face": "(1 0 0)", "termination": "Ni, with 2 O at 0.90 Å beneath it as cut"}, "method": {"name": "r²SCAN+U (U = 2.4 eV on Ni) on a slab, with HSE06 for the band edges that are marked so", "program": "dft", "known_error": "Magnets with a gap are untested, and on ten faces of other crystals ionisation energies were on average 0.8 eV too low in r²SCAN and 0.4 eV off in HSE06, and up to 1.7 and 1.1 too low. No slab in those tests had a U."}, "notes": ["The slab was started in the crystal's magnetic order, and no other was tried at the face.", "The band edges are the crystal's own, and leave out the face's states in the gap.", "The moments are sizes, for each element's outermost atoms, however deep those lie. Each is within a sphere whose radius is about 0.4 of its atom's shortest bond, so a change in that bond at the face changes the value by that alone.", "The cut breaks 14.3 Ni–O (2.12 Å) bonds per nm², for the two new faces together.", "With a U, the d or f electrons at a face may have several states, and no other was sought.", "The slab is bare and stoichiometric. A learned potential (PET-OMat) chose its cut and starting positions, from which r²SCAN+U relaxed it, with its middle held. A reconstruction may have been missed.", "The remaining notes are on the crystal's structure and ground state.", "In our tests on oxides of divalent Mn or Ni, the gap in r²SCAN with a U was mostly too narrow, by up to 1.8 eV.", "r²SCAN+U can choose the wrong magnetic order, or give one to a crystal that really has none."], "values": {"surface_energy_J_per_m2": 0.69, "ionisation_energy_eV": 5.82, "electron_affinity_eV": 2.75, "ionisation_energy_hse06_eV": 6.51, "electron_affinity_hse06_eV": 2.32, "gap_at_face_eV": 2.82, "empty_surface_states_below_conduction_bottom_eV": 0.25, "tensile_surface_stress_averaged_over_directions_N_per_m": -1.3, "outer_atoms_move_out_from_slab_middle_A": {"Ni": -0.42}, "moment_within_spheres_of_topmost_atoms_μB": {"Ni": 1.59}, "their_moment_within_spheres_in_the_crystal_μB": {"Ni": 1.68}}, "structure": {"cell": {"a": 9.603, "b": 5.705, "c": 4.893, "beta": 97.6}, "sites": [["Ni", "4i", 0.2898, 0, 0.9388], ["Ge", "2a", 0, 0, 0], ["Ge", "4h", 0, 0.2592, 0.5], ["O", "4i", 0.1002, 0, 0.3523], ["O", "4i", 0.3939, 0, 0.6176], ["O", "8j", 0.1152, 0.2269, 0.853]], "relaxed_in": "r²SCAN+U (U = 2.4 eV on Ni)", "starting_structure": "a calculated one from the Alexandria database", "slab": {"atoms": 78, "thickness_A": 28.6, "surface_cell": {"a": 4.89, "b": 5.7, "gamma": 90.0}}}, "ground_state": {"method": "r²SCAN+U", "program": "dft", "energy_above_hull_meV_per_atom": 78, "magnetic_order": "antiferromagnetic"}, "run_times": {"this_property": ["The learned potential PET-OMat, first guess at the structure, which DFT may not use (26 atoms): 11 s on 4 vCPUs (AMD EPYC).", "The learned potential PET-OMat, screening and relaxations of candidate slabs, 4 runs: from 68 s (at most 96 atoms, 1 face) to 7.9 min (at most 200 atoms, 8 faces) on 16 vCPUs, summing to 13 min.", "r²SCAN+U relaxation in a fixed cell (78 atoms, 6 k-points, spin-polarised, cell with vacuum, 6 steps): 6 s on one H100 GPU.", "r²SCAN+U single point (78 atoms, 12 k-points, spin-polarised, cell with vacuum): 4.0 min on 16 vCPUs (AMD EPYC).", "r²SCAN+U single point, 2 runs (26 atoms, 60 k-points, spin-polarised): 34 to 52 s each on 4 vCPUs.", "r²SCAN+U relaxation in a fixed cell, 5 runs (spin-polarised, cell with vacuum): from 35 s (52 atoms, 12 k-points, 4 steps) to 3.2 min (130 atoms, 8 k-points, 3 steps) on 16 vCPUs (AMD EPYC), summing to 8.9 min.", "r²SCAN+U single point, 9 runs (spin-polarised): from 19 s (26 atoms, 50 k-points) to 3.3 min (130 atoms, 12 k-points, cell with vacuum) on 16 vCPUs, summing to 13 min.", "r²SCAN+U single point with band energies, 3 runs (spin-polarised, cell with vacuum): from 2.0 min (78 atoms, 20 k-points, bands at 28 k-points) to 11 min (130 atoms, 12 k-points, bands at 18 k-points) on 16 vCPUs (AMD EPYC), summing to 18 min.", "r²SCAN+U single point with band energies, 2 runs (26 atoms, bands at 1 k-point, spin-polarised): 26 s (24 k-points) and 29 s (30 k-points) on 4 vCPUs (AMD EPYC).", "HSE06 single point (26 atoms, 24 k-points, spin-polarised): 40 s on 16 vCPUs (AMD EPYC).", "HSE06 single point, 3 runs (spin-polarised, cell with vacuum): from 4.1 min (52 atoms, 9 k-points) to 8.5 min (78 atoms, 6 k-points) on 16 vCPUs (AMD EPYC), summing to 20 min.", "Together these used 21 vCPU-hours and 6 s of an H100.", "These runs were for 3 cuts of its faces together."]}}